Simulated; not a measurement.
{"formula": "Cs3Ce3SnS8", "space_group": "R-3m", "property": "Mössbauer parameters", "of": {"nucleus": "119Sn"}, "method": {"name": "r²SCAN+rVV10", "program": "dft", "known_error": "In our tests its isomer shifts missed 27 measured ones by 0.12 mm/s on average, and its splittings were typically a quarter off, and too large for tin(II)."}, "notes": ["The parameters are for atoms at rest. Velocities are for the γ ray of 23.87 keV. The splitting has the sign of eQVzz, for the excited level's tabulated quadrupole moment Q of −132 mb (Stone, IAEA, INDC(NDS)-0833, 2021).", "The hyperfine field rests on the calculated magnetic order, leaves out its orbital and dipolar parts, and isn't given as a value. At Sb in Pd₂MnSb it was 15% too large (Phys. Rev. C 13, OSTI 7362589).", "The isomer shift is against CaSnO₃ or SnO₂, from the density at the nucleus by a straight line that is fitted to the measured shifts of 27 sites. How well it ranks similar crystals hasn't been tested.", "Spin–orbit coupling is left out, which can move the gradients at and beside Ce and Sn. In our tests it moved some heavy elements' by next to nothing, and Bi's in Bi₂Se₃ by over half.", "The gradients are those of the magnetic state, whose order, uneven filling of the orbitals or slight distortion can give a site a gradient or an asymmetry that the structure's symmetry forbids.", "The remaining notes are on the crystal's structure and ground state.", "r²SCAN leaves the 4f electron of trivalent Ce at the Fermi level, which can make an insulator a metal. A partly filled 4f shell has several states in r²SCAN, and a calculation can end in one that is up to 0.1 eV per atom above the lowest.", "r²SCAN+rVV10 can give a metal moments that are too large, or that the real one lacks, and can choose the wrong order."], "caution": "Some of these results are doubtful; see the notes after them.", "values": {"sites": {"Sn": {"isomer_shift_mm_per_s": 1.94, "quadrupole_splitting_mm_per_s": 0.02, "contact_hyperfine_field_T": null}}}, "structure": {"cell": {"a": 8.247, "c": 24.443}, "sites": [["Cs", "9d", 0.5, 0, 0.5], ["Ce", "9e", 0.5, 0, 0], ["Sn", "3a", 0, 0, 0], ["S", "6c", 0, 0, 0.2713], ["S", "18h", 0.175, 0.825, 0.6074]], "relaxed_in": "r²SCAN+rVV10", "starting_structure": "a calculated one from the Alexandria database"}, "ground_state": {"method": "r²SCAN+rVV10", "program": "dft", "energy_above_hull_meV_per_atom": 58, "magnetic_order": "ferromagnetic", "kind_of_order_is_decided_in_this_method": false}, "notes_on_the_results": {"notes": ["At Sn, a coarser mesh of k-points changes the quadrupole splitting by 0.02 mm/s.", "So its gradient, in 10²¹ V/m², isn't given as a value: Vzz = −0.29 at 54° to its shortest bond (to S) and η = 0.32.", "At Sn the calculation gives a contact hyperfine field of +23.1 T, counted as positive along the crystal's net spin moment.", "By Löwdin's projections, Sn's valence shell holds 1.38 s and 1.84 p electrons, of which the p orbital along the axis of Vzz holds 0.61 electrons, and the two across it 0.61 each on average. These counts move charge from anions to cations, so they compare only between sites with like neighbours, and to about 0.03 electron. In our tests an imbalance of under 0.2 electron followed the gradient poorly. In a few test crystals an s electron was worth about +3.6 mm/s of shift, and a p electron −0.4.", "The remaining notes are on the crystal's structure and ground state.", "The magnetic order is undecided, since the lowest states are too close to rank with confidence.", "The magnetic order is in doubt, since the runs that ranked the orders may have filled the orbitals differently."]}, "run_times": {"this_property": ["r²SCAN+rVV10 single point with electric field gradients, with its SCF unconverged, 2 runs (15 atoms, 400 k-points, spin-polarised): 17 to 25 min each on 16 vCPUs.", "r²SCAN+rVV10 single point with electric field gradients (15 atoms, 400 k-points, spin-polarised): 28 min on 32 vCPUs (Intel Xeon).", "r²SCAN+rVV10 single point with electric field gradients (15 atoms, 192 k-points, spin-polarised): 9.0 min on 16 vCPUs (Intel Xeon).", "r²SCAN+rVV10 single point (15 atoms, 200 k-points, spin-polarised): 21 min on 16 vCPUs (Intel Xeon).", "Together these used 34 vCPU-hours."]}}